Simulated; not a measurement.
{"formula": "RbAgAl2I8", "space_group": "P-3", "property": "electric field gradients and quadrupole couplings", "method": {"name": "r²SCAN+rVV10", "program": "dft", "known_error": "In our tests on 74 crystals, 83 quadrupole couplings of various elements lay typically 10% from the measured ones, and within 25% four times in five, though small ones can be far off."}, "notes": ["The gradients are for atoms at rest. Vzz is the tensor's principal value of largest size. A coupling is the size of eQVzz/h, for the isotope's tabulated quadrupole moment Q (Stone, IAEA, INDC(NDS)-0833, 2021). A site's number counts its element's sites in the structure's order.", "Spin–orbit coupling is left out, which can move the gradients at and beside I. In our tests it moved some heavy elements' by next to nothing, and Bi's in Bi₂Se₃ by over half.", "The remaining notes are on the crystal's structure and ground state.", "r²SCAN+rVV10 puts Cu's and Ag's filled d levels too high, so such a compound's gap is typically 1 to 2 eV too narrow, and can close.", "With spin–orbit coupling a gap in r²SCAN+rVV10 is usually too narrow, so it needn't be nearer the real one than the gap without."], "values": {"sites": {"Rb": {"Vzz_1e21_V_per_m2": 0.06, "asymmetry": 0.0, "isotope": "87Rb", "quadrupole_coupling_size_MHz": 0.193, "highest_NQR_line_MHz": 0.097}, "Ag": {"Vzz_1e21_V_per_m2": -0.66, "asymmetry": 0.0}, "Al": {"Vzz_1e21_V_per_m2": -0.146, "asymmetry": 0.0, "isotope": "27Al", "quadrupole_coupling_size_MHz": 0.517, "highest_NQR_line_MHz": 0.155}, "I1": {"Vzz_1e21_V_per_m2": 42.9, "asymmetry": 0.0, "Vzz_axis": "along c (towards a neighbouring Al)", "isotope": "127I", "quadrupole_coupling_size_MHz": 714, "highest_NQR_line_MHz": 214}, "I2": {"Vzz_1e21_V_per_m2": 43.3, "asymmetry": 0.26, "Vzz_axis": "towards a neighbouring Al", "isotope": "127I", "quadrupole_coupling_size_MHz": 721, "highest_NQR_line_MHz": 214}}}, "structure": {"cell": {"a": 7.243, "c": 10.349}, "sites": [["Rb", "1a", 0, 0, 0], ["Ag", "1b", 0, 0, 0.5], ["Al", "2d", "1/3", "2/3", 0.2496], ["I", "2d", "1/3", "2/3", 0.0042], ["I", "6g", -0.0038, 0.3322, 0.3251]], "relaxed_in": "r²SCAN+rVV10", "starting_structure": "a calculated one from the Alexandria database"}, "ground_state": {"method": "r²SCAN+rVV10", "program": "dft", "energy_above_hull_meV_per_atom": 11, "magnetic_order": "none"}, "notes_on_the_results": {"notes": ["By Löwdin's projections, I1's p orbital along the axis of Vzz holds 1.54 electrons, and the two across it 1.90 each on average; I2's p orbital along the axis of Vzz holds 1.55 electrons, and the two across it 1.88 each on average. These counts move charge from anions to cations, so they compare only between sites with like neighbours, and to about 0.03 electron. In our tests such counts followed large changes of a gradient, but not always those of about 10%."]}, "run_times": {"this_property": ["r²SCAN+rVV10 single point with electric field gradients (12 atoms, 81 k-points): 26 s on 4 vCPUs (Intel Xeon).", "r²SCAN+rVV10 single point (12 atoms, 81 k-points): 41 s on 4 vCPUs (Intel Xeon).", "Together these used 4.5 vCPU-minutes."]}}